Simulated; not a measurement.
{"formula": "ZnAlPSe", "space_group": "R3m", "property": "point defect", "of": {"defect": "Zn vacancy"}, "method": {"name": "DD-RSH-CAM supercell at one k-point, with the atoms held where r²SCAN left them after a search in PBEsol, and corrected for its size", "program": "VASP 6.6.1, with our DFT code for the band gap and the permittivities, and pydefect 0.10.1 for the correction"}, "notes": ["Charges from +4 to −2 were calculated, in a supercell of 48 atoms whose images lie 10.4 Å apart. There, at one mean-value k-point, away from Γ, VASP relaxed 25 defect structures with PBEsol, and then, with r²SCAN, the best at each charge that the defect held. A relaxation stops, often at its first step in the second functional, once it is predicted to gain under 4 meV more in the first or 8 meV in the second, and that gain is counted. One that runs out of steps may have up to 50 meV left. The size correction (after Kumagai and Oba) uses a static permittivity of 9.4 to 9.6 by axis.", "VASP then ran DD-RSH-CAM on four of the defect's structures and on the perfect cell, with the atoms held. Those are the states that were stable in r²SCAN or might become so, and the hybrid hasn't tested any other charge. The valence-band top is the perfect cell's highest level, moved by r²SCAN's step from its k-point to the true top, and the gap of 3.2 eV is DD-RSH-CAM's by our DFT code. DD-RSH-CAM's share of exact exchange falls from 100% at short range to 15% at long range, which is the inverse of the crystal's electronic permittivity, and is half way between at 0.4 Å.", "Only the nearest neighbours are listed, so longer bonds may be left out.", "The remaining notes are on the crystal's structure and ground state.", "The gap in r²SCAN is typically 20 to 30% too narrow, by our tests."], "caution": "Some of these results are doubtful; see the notes after them.", "values": {"host_band_gap_eV": 3.22, "stable_charges": [0, -1, -2], "further_charges_may_be_stable": true, "transition_levels": [{"charges": "0/-1", "above_valence_band_eV": null, "below_conduction_band_eV": null}, {"charges": "-1/-2", "above_valence_band_eV": 1.58, "below_conduction_band_eV": 1.64}]}, "structure": {"cell": {"a": 3.924, "c": 19.337}, "sites": [["Zn", "3a", 0, 0, 0], ["Al", "3a", 0, 0, 0.4908], ["P", "3a", 0, 0, 0.1207], ["Se", "3a", 0, 0, 0.617]], "relaxed_in": "r²SCAN", "starting_structure": "a calculated one, made by putting other elements into a structure from the Materials Project or the Crystallography Open Database and relaxing it with the learned potential PET-OMat"}, "ground_state": {"method": "r²SCAN", "program": "our DFT code", "energy_above_hull_meV_per_atom": 9, "magnetic_order": "none"}, "notes_on_the_results": {"notes": ["A carrier that is widely spread in r²SCAN isn't shown to be localised in the hybrid. In so small a cell its exchange with itself and the size correction then make its level too deep, so that isn't settled. In our tests such acceptors came out 0.15 to 0.35 eV deeper than measured.", "As the Fermi level rises through the gap, the defect's charge goes from 0 to −1, then −2. (0/−1) isn't settled, and came out 0.23 eV above the valence-band top and 2.98 eV below the conduction-band bottom. (−1/−2) lies 1.58 eV above the valence-band top and 1.64 eV below the conduction-band bottom. No positive state was found to be stable in the gap.", "Counting from the valence-band top, the study from r²SCAN's energies, in HSE06's gap of 2.9 eV, has (0/−1) not settled; (−1/−2) at 1.50 eV. That puts (−1/−2) 1.41 eV below HSE06's conduction-band bottom. That study's energy at a charge of −1 isn't plain r²SCAN's, whose self-interaction tends to spread a carrier. The trapped hole's energy is taken from its orbital, as calculated in the same structure without that carrier.", "At a charge of −2, its nearest P (at first 2.33 Å away) moves about 0.05 Å inwards, and its 3 nearest Se (at first 2.46 Å away) move about 0.1 Å inwards. At a charge of −1, with one unpaired electron and 69% of the atoms' spin on one P, its nearest P (at first 2.33 Å away) moves about 0.2 Å outwards, and its 3 nearest Se (at first 2.46 Å away) move about 0.15 Å inwards. At a charge of 0, one Se atom nearby moves 1.2 Å towards the site, and then has 1 P at 2.45 Å and 2 Zn at 2.53 Å.", "With self-interaction taken out, the study in r²SCAN traps a hole 1.50 eV from the valence-band top, at a charge of −1. Methods can differ by half an eV or more on such a carrier, even on one structure.", "At a charge of 0 or above, the vacancy's holes can bond the anions around it in many ways. So further starting structures brought those anions together, or moved one towards the empty site. The most promising new structures, if any, were also relaxed in r²SCAN, and count where it finds them clearly lower. A still lower one isn't ruled out. At a charge of +2, r²SCAN's own state would be stable. It is left out, since this method can't put a further hole's energy on the same footing as the trapped first one's, so the defect may well turn positive.", "The study in r²SCAN has these doubts, which the hybrid hasn't tested. With the Fermi level at the valence-band top, Al on Zn's site and a distant vacancy of Al together cost 2.2 eV less, so there this vacancy may turn into such a pair."], "on_the_method": {"known_error": "This sort of defect wasn't checked systematically, but donors' levels deeper than 0.1 eV were 0.4 eV from measured ones on average, and anion vacancies' 0.2 eV."}}, "run_times": {"this_property": ["Our DFT code, r²SCAN DFPT permittivity and Born charges with their ground state (4 atoms, 196 k-points, further k-points of its own for the field's response): 23 s on 4 vCPUs (AMD EPYC).", "Our DFT code, RPA@r²SCAN dielectric matrix at one q-point with its ground state (4 atoms, 4 k-points, 772 empty bands, 150 eV screening cutoff): 8 s on 4 vCPUs (AMD EPYC).", "Our DFT code, DD-RSH-CAM single point (4 atoms, 108 k-points): 16 s on 16 vCPUs (AMD EPYC).", "Our DFT code, r²SCAN single point (4 atoms, 108 k-points): 4 s on 4 vCPUs (Intel Xeon 6975P-C).", "Our DFT code, HSE06 single point (4 atoms, 108 k-points): 13 s on 16 vCPUs (AMD EPYC).", "Our DFT code, r²SCAN single point with band energies (4 atoms, 256 k-points, bands at 4 k-points): 7 s on 4 vCPUs (AMD EPYC).", "Our DFT code, r²SCAN DFPT Γ-point phonons, permittivity and Born charges with their ground state (4 atoms, 196 k-points, further k-points of its own for the field's response): 34 s on 4 vCPUs (AMD EPYC).", "pydefect, finite-size charge corrections, 36 runs: 2 to 4 s each on 4 vCPUs (AMD EPYC), summing to 1.7 min.", "Its runs, timed or not, include those on the perfect crystal, and the semilocal search for the defect's structures."]}}